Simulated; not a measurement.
{"formula": "Dy2Pt9Ge3", "space_group": "C2/c", "property": "plasma frequency and Fermi velocity", "method": {"name": "r²SCAN", "program": "Our DFT code and BoltzTraP2 26.3.1", "known_error": "In our tests on 28 metals, its plasma frequencies missed the measured ones by 13% in the median and were mostly too high, most of all in the magnets Fe and FeSn, at 1.7 and 2.6 times the measured."}, "notes": ["BoltzTraP2 interpolated the bands from 2573 irreducible k-points. The sums over the Fermi surface are at 300 K, without spin–orbit coupling. The plasma frequency is Drude's, unscreened. All electrons are taken to have one mean free path λ, which isn't calculated. Correlations that make electrons heavier are left out.", "The remaining notes are on the crystal's structure and ground state.", "Dy is calculated as trivalent, with its 4f electrons held in the core, so their moment and levels are left out. Its PAW file is pslibrary's, regenerated with an added f projector that was set by agreement with VASP.", "The ground state's values with spin–orbit coupling are our DFT code's without it, plus the changes that VASP finds in r²SCAN, since our DFT code can't add it with our PAW files that hold 4f electrons in the core."], "values": {"plasma_frequency_eV": 1.88, "rms_fermi_velocity_1e5_m_per_s": 2.63, "resistivity_times_mean_free_path_1e-16_ohm_m2": 40.9, "lowest_plasma_frequency_eV": 1.48, "highest_plasma_frequency_eV": 2.09, "resistivity_times_mean_free_path_along_best_axis_1e-16_ohm_m2": 34.3, "resistivity_times_mean_free_path_along_worst_axis_1e-16_ohm_m2": 60.9}, "structure": {"cell": {"a": 13.406, "b": 7.776, "c": 10.052, "beta": 116.72}, "sites": [["Dy", "8f", 0.1688, 0.0851, 0.2515], ["Pt", "4e", 0, 0.3654, 0.25], ["Pt", "8f", 0.0598, 0.0832, 0.9248], ["Pt", "8f", 0.1058, 0.307, 0.7423], ["Pt", "8f", 0.1138, 0.4112, 0.0792], ["Pt", "8f", 0.2227, 0.4186, 0.4208], ["Ge", "4c", 0.25, 0.25, 0], ["Ge", "8f", 0.0899, 0.2286, 0.4974]], "relaxed_in": "r²SCAN", "starting_structure": "a calculated one from the Materials Project"}, "ground_state": {"method": "r²SCAN", "program": "our DFT code", "energy_above_hull_meV_per_atom": 12, "magnetic_order_without_4f_moments": "none"}, "notes_on_the_results": {"notes": ["The plasma frequency is 2.09 eV at 2° from a, 2.02 along b and 1.48 at 2° from the normal to the ab plane, with a root mean square of 1.88. On their own k-mesh, these sums have 0.33 states per eV and atom at the Fermi level.", "The resistivity times λ is 34.3 × 10⁻¹⁶ Ω m² along a, 36.0 along b and 60.9 normal to the ab plane, with a harmonic mean of 40.9."]}, "run_times": {"this_property": ["Our DFT code, r²SCAN single point with band energies, 14 runs (28 atoms, 100 k-points): from 53 s (bands at 48 k-points) to 3.6 min (bands at 320 k-points) on 16 vCPUs, summing to 32 min.", "BoltzTraP2, band interpolation and Boltzmann transport, 5 runs (28 atoms): from 3 s (8 bands, 48 irreducible k-points) to 41 s (9 bands, 2,573 irreducible k-points) on 4 vCPUs (AMD EPYC), summing to 58 s.", "Together these used 8.6 vCPU-hours."]}}